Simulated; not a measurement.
{"formula": "MnC6N2H4Br2", "space_group": "P2_1", "property": "effective masses", "method": {"name": "r²SCAN+rVV10 without spin–orbit coupling or phonons, as the bare bands' conductivity masses, averaged over each edge's carriers at 300 K", "program": "The DFT code and BoltzTraP2 26.3.1", "known_error": "We have no test on magnets or on bands as narrow as its electrons', whose masses depend strongly on the functional, and whose real carriers often hop as small polarons."}, "notes": ["The layers lie in the ab plane.", "A carrier's mass is the harmonic mean over directions.", "The distance to the next band is the least at one k-point, among the states within 0.1 eV of the edge.", "The moments are held in their order, which a real crystal may have lost at 300 K. Another order, even of nearly the same energy, can halve or double a heavy mass.", "Values are capped at 50 mₑ. A heavier mass is only rough, and the interpolation's noise can make it far too light.", "The remaining notes are on the crystal's structure and ground state.", "Without a U, the gap in r²SCAN+rVV10 of a compound with moments on an open d shell can be several times too narrow.", "r²SCAN+rVV10 can choose the wrong magnetic order, or give one to a crystal that really has none."], "caution": "Some of these results are doubtful; see the notes after them.", "structure": {"cell": {"a": 3.795, "b": 16.433, "c": 7.052, "beta": 96.02}, "sites": [["Mn", "2a", 0.0302, 0, 0.117], ["C", "2a", 0.012, 0.2368, 0.7314], ["C", "2a", 0.0002, 0.6656, 0.1563], ["C", "2a", 0.0488, 0.812, 0.1858], ["C", "2a", 0.0345, 0.3788, 0.5361], ["C", "2a", 0.0908, 0.2337, 0.5418], ["C", "2a", 0.0995, 0.3064, 0.4441], ["N", "2a", -0.035, 0.3817, 0.7187], ["N", "2a", 0.0077, 0.6091, 0.0598], ["H", "2a", 0.1096, 0.8164, 0.0393], ["H", "2a", 0.0422, 0.4366, 0.4628], ["H", "2a", 0.1435, 0.176, 0.4759], ["H", "2a", 0.1607, 0.3084, 0.2978], ["Br", "2a", 0.4326, 0.563, 0.6608], ["Br", "2a", 0.4851, 0.9389, 0.8885]], "relaxed_in": "r²SCAN+rVV10", "starting_structure": "a measured one from the Crystallography Open Database"}, "values": {"electron_mass_mₑ": 5.4, "electron_masses_by_direction_mₑ": {"at 11° from the normal to the bc plane": 3.1, "at 11° from c": 5.0, "along b": 26}, "electron_mass_within_layers_mₑ": 5.7, "electron_density_of_states_mass_mₑ": 5.4, "effective_density_of_conduction_states_at_300_K_per_cm3": 3.2e+20, "distance_to_the_next_conduction_band_of_its_spin_eV": 0.0, "hole_mass_mₑ": 2.1, "hole_masses_by_direction_mₑ": {"along a": 0.71, "along b": "over 50", "normal to the ab plane": "over 50"}, "hole_mass_within_layers_mₑ": 1.4, "hole_density_of_states_mass_mₑ": 5.8, "effective_density_of_valence_states_at_300_K_per_cm3": 3.5e+20, "distance_to_the_next_valence_band_of_its_spin_eV": 0.0}, "ground_state": {"method": "r²SCAN+rVV10", "program": "dft", "energy_above_hull_meV_per_atom": 248, "magnetic_order": "antiferromagnetic"}, "notes_on_the_results": {"notes": ["Holes: 0.71 mₑ along a, 74 along b and 160 normal to the ab plane, with a harmonic mean of 2.10. Within the layers the mass runs from 0.71 mₑ along a to 74 along b, with a harmonic mean of 1.41, or 1.40 with the heavier counted as 50. Their density-of-states mass, with all bands and valleys, is 5.78 mₑ. At the edge's own wavevector, the next band of its spin lies 0.02 eV lower. Among the states within 0.1 eV of the edge, that vertical distance falls to zero.", "The gap of these bands, 1.60 eV, is well under HSE06's, 2.72, so their edges may be other states than the real ones, or have other shapes.", "The magnetic cell is twice as large as the crystal's primitive cell. That folds the bands, so the next band can be the same one, brought from another wavevector."]}, "run_times": {"this_property": ["r²SCAN+rVV10 single point with band energies, 5 runs (60 atoms, 60 k-points, spin-polarised): from 2.9 min (bands at 38 k-points) to 14 min (bands at 320 k-points) on 16 vCPUs (AMD EPYC), summing to 50 min.", "BoltzTraP2, band interpolation and Boltzmann transport (60 atoms, 18 bands, 554 irreducible k-points): 8 s on 4 vCPUs (AMD EPYC).", "Together these used 13 vCPU-hours."]}}